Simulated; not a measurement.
{"formula": "Mn3GeC", "space_group": "I4/mcm", "property": "vacancy", "of": {"defect": "Mn vacancy", "site": ["Mn", "4a", 0, 0, 0.25], "charge": 0}, "method": {"name": "r²SCAN supercell, relaxed in a fixed cell", "program": "dft", "known_error": "In 25 pure metals the vacancy's energy was 0.3 eV from the measured one on average and up to 1.1 eV off; no alloy or metallic compound was checked, and of magnetic compounds only two oxides, whose O vacancies were 0.3 and 0.9 eV too high."}, "notes": ["It is in a ferrimagnetic supercell of 60 atoms that repeats every 9.3 Å.", "In the compound the chemical potential of Mn is at most its element's, and wherever it is lower, the vacancy costs less by as much.", "An element's sites are numbered in the order in which the structure lists them.", "The remaining notes are on the crystal's structure and ground state.", "A real form can lie above another if it is made at high pressure or temperature. DFT can also misrank two forms, as r²SCAN puts rutile above anatase, and hcp Co above bcc.", "r²SCAN can give a metal moments that are too large, or that the real one lacks, and can choose the wrong order."], "values": {"formation_energy_with_its_atom_put_in_its_element_eV": 1.62, "the_same_with_no_atom_moved_eV": 1.77, "element_as": "antiferromagnetic δ-Mn (space group Im-3m, lower in r²SCAN than its usual form)", "change_of_net_moment_muB": 3.8}, "structure": {"cell": {"a": 5.28, "c": 8.343}, "sites": [["Mn", "4a", 0, 0, 0.25], ["Mn", "8h", 0.1727, 0.6727, 0], ["Ge", "4b", 0, 0.5, 0.25], ["C", "4c", 0, 0, 0]], "relaxed_in": "r²SCAN", "starting_structure": "a measured one from the Crystallography Open Database"}, "ground_state": {"method": "r²SCAN", "program": "dft", "energy_above_hull_meV_per_atom": 27, "magnetic_order": "ferrimagnetic"}, "notes_on_the_results": {"notes": ["Of the sites that DFT relaxed, the cheapest is Mn1.", "Relaxing moves the nearest atoms: 2 C by 0.07 Å outwards.", "A learned potential (PET-OMat) gave DFT its first guesses, and found no other low minimum by pushing the atoms around this vacancy. Also relaxed: Mn2, 0.56 eV higher (its largest move is Mn's 0.21 Å). That comparison is only on the relaxation's coarser k-points.", "The remaining notes are on the crystal's structure and ground state.", "The crystal lies 27 meV per atom above another structure of this formula, one built by analogy with a form of V₃GeC, in space group Cmcm."]}, "run_times": {"this_property": ["The learned potential PET-OMat, relaxations of a supercell with a vacancy (59 atoms, 2 defect positions): 35 s on 16 vCPUs (Intel Xeon).", "r²SCAN relaxation in a fixed cell, 3 runs (3×3×3 k-mesh, spin-polarised): from 2.4 min (60 atoms, 4 steps) to 6.0 min (59 atoms, 11 steps) on 16 vCPUs (AMD EPYC), summing to 12 min.", "r²SCAN single point, 4 runs (spin-polarised): from 93 s (10 atoms, 1,440 k-points) to 9.4 min (59 atoms, 240 k-points) on 16 vCPUs (AMD EPYC), summing to 15 min.", "r²SCAN single point (10 atoms, 162 k-points, spin-polarised): 31 s on 4 vCPUs (AMD EPYC).", "Together these used 7.2 vCPU-hours.", "Its runs, timed or not, include those on the perfect crystal, but not any shared ones behind its element's energy."]}}